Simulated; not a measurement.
{"property": "binding energies and charge levels of a defect pair", "host": "β-Ga₂O₃", "formula": "Ga2O3", "space_group": "C2/m", "defect": "Fe on a site of Ga next to Zr on a site of Ga", "symbol": "Fe_Ga–Zr_Ga", "method": "The defects' values and the gaps are calculated by DFT, and not measured. The main ones are the hybrid HSE06's, with PBE0's and r²SCAN's beside them where those were obtained. The program is the DFT code, a plane-wave PAW code, at 420 eV, with one mean-value k-point in each supercell. In every functional the cell is held at r²SCAN's lattice, and the host's sites and the distances between them are r²SCAN's. At each charge r²SCAN relaxed many starts in the small cell (sites, bonds made or broken, spins and random moves), and the best of those in the main cell. HSE06 then relaxed the best few at the charges that might be stable, with further starts where a carrier might settle on one atom. PBE0, whose gap is wider, relaxed HSE06's lowest states again. Charged cells have Kumagai and Oba's correction (Phys. Rev. B 89, 195205), by our own code, with the static permittivity. Band edges are the perfect crystal's in the same functional, a hybrid's from a coarse mesh plus r²SCAN's change to a fine one, and they aren't shifted to the measured gap. As a check of the size, r²SCAN's lowest structures were relaxed again in the large cell. There is no spin–orbit coupling, dispersion term or vibrational energy. Each run's spin is collinear and fixed. Open shells with no net spin were tried only on dangling bonds in a covalent crystal, or where some moments had turned over by themselves. Holes on separate anions were mostly tried only with parallel spins, so their net spin is undecided.", "known_error": "Against 60 measured levels of pairs, most of them in Si and none a deep one in an oxide, this method's HSE06 missed by 0.09 eV on average and by at most 0.42, so close levels or spins may be in the wrong order, and 14 of the 60 came out metastable or at or beyond a band's edge. Against 18 measured binding energies HSE06 missed by 0.21 eV on average and by at most 0.74, nearly always binding too strongly. Other functionals' values weren't checked against measurements. Levels in wide-gap oxides and nitrides are probably less sure, since they move with the share of exact exchange. The large cell moved about 95% of r²SCAN's levels and bindings by 0.09 eV or less, though it tends to move a layered host's further. Searching 61 defects again, with three times the random moves, found a lower state in HSE06 for 5 of them, by 0.2 to 0.5 eV, and at 7 of 183 stable charges.", "definitions": "The two parts are nearest neighbours of their kinds of site, and an interstitial lies beside its partner or on an atom beside it. A binding energy is the separate parts' energy less the pair's, so it's positive where they attract. At a fixed charge the parts share it in the cheapest way that their counted states allow, which may leave a hole (h⁺) or an electron (e⁻) to the crystal. At a given Fermi level each has its own stable charge, and electrons come and go at that level. A neutral defect is the lowest of its neutral state and its charged ones with their carriers given to the crystal, at the band's edge or self-trapped. Each charge has the lowest sites, shape and spin that were found for it, so a level may join states on unlike sites. Levels are thermodynamic. Stable charges, structures and unlabelled values are HSE06's. A level at or just beyond an edge is of a localised state, and may lie inside the real gap, above all where HSE06's is too narrow. Another functional's values are for the same charges, from its own valence band, and may lie outside its own gap. They're left out where no such state was obtained in it, or its lowest isn't counted. A state isn't counted if a carrier has over 30% of its weight spread on the far half of the atoms, so shallow, hydrogen-like levels are missing, and such a donor or acceptor shows as charged across the gap. Nor is one in which the host breaks down at an extreme charge, by joining its anions with more holes than the parts bring or by further atoms leaving their sites, though most that have a milder charge's shape do count, as do most pairs with v_O at +2. Such states weren't searched in full. A state's energy is its cell's less the perfect cell's, with its electrons exchanged at the valence band's top and no reservoir for its atoms. Its nearest atoms are in Å from its middle. An atom's moment is the spin in its share of the cell, which can be a neighbour's dangling bond's. A small v is a vacancy.", "notes_with_values_in_HSE06_unless_they_name_another_method": ["Some of these results are doubtful; see the notes after them."], "band_gap_eV": {"HSE06": 4.18, "PBE0": 4.9, "r2SCAN": 3.03}, "binding_energies": {"at_fixed_charge": [{"reaction": "Fe_Ga(0) + Zr_Ga(+1) → Fe_Ga–Zr_Ga(+1)", "binding_eV": {"HSE06": 0.05, "PBE0": 0.05, "r2SCAN": 0.06, "r2SCAN_in_the_large_cell": 0.06}}, {"reaction": "Fe_Ga(-1) + Zr_Ga(+1) → Fe_Ga–Zr_Ga(0)", "binding_eV": {"HSE06": 0.64, "PBE0": 0.64, "r2SCAN": 0.66, "r2SCAN_in_the_large_cell": 0.65}}], "by_fermi_level_in_HSE06": [{"fermi_level": "the host's own trapped hole's", "reaction": "Fe_Ga(+1) + Zr_Ga(+1) + e⁻ → Fe_Ga–Zr_Ga(+1)", "binding_eV": {"HSE06": -0.35}}, {"fermi_level": "mid-gap", "reaction": "Fe_Ga(0) + Zr_Ga(+1) → Fe_Ga–Zr_Ga(+1)", "binding_eV": {"HSE06": 0.05}}, {"fermi_level": "the conduction band's bottom", "reaction": "Fe_Ga(-1) + Zr_Ga(+1) → Fe_Ga–Zr_Ga(0)", "binding_eV": {"HSE06": 0.64}}], "between_neutral_defects_in_HSE06": {"binding_eV": {"HSE06": 1.03}, "with_their_carriers_in_the_crystal": ["Zr_Ga(+1)"]}}, "stable_charges_in_HSE06": [1, 0], "charge_transition_levels": [{"transition": "(+1/0)", "above_valence_band_eV": {"HSE06": 3.21, "PBE0": 3.59, "r2SCAN": 2.59, "r2SCAN_in_the_large_cell": 2.59}, "below_conduction_band_in_HSE06_eV": 0.97}], "parts_alone": {"Fe_Ga": {"stable_charges_in_HSE06": [1, 0, -1], "charge_transition_levels": [{"transition": "(+1/0)", "above_valence_band_eV": {"HSE06": 0.64, "PBE0": 1.02, "r2SCAN": 0.58, "r2SCAN_in_the_large_cell": 0.58}, "below_conduction_band_in_HSE06_eV": 3.54}, {"transition": "(0/-1)", "above_valence_band_eV": {"HSE06": 3.79, "PBE0": 4.17, "r2SCAN": 3.19, "r2SCAN_in_the_large_cell": 3.18}, "below_conduction_band_in_HSE06_eV": 0.39}]}, "Zr_Ga": {"stable_charges_in_HSE06": [1], "charge_transition_levels": []}}, "states": [{"method": "HSE06", "charge": 1, "stable_for_fermi_levels_eV": [0.0, 3.21], "net_spin_μB": 5, "structure": "One Zr lies on a 6-fold site of Ga, with 6 O at 2.01 to 2.17 Å. One Fe lies on a 6-fold site of Ga, with 6 O at 1.92 to 2.18 Å. Those two atoms are 3.13 Å apart. Its largest moments, in μB, are 4.29 on Fe, 0.16 on O, 0.11 on O and 0.10 on O.", "energy_eV": {"HSE06": -1104.556}, "of_which_Kumagai_Oba_correction_eV": 0.268, "nearest_atoms": ["Zr 0.00 1.56 -0.03", "Fe 0.00 -1.56 0.03", "O 0.36 -3.05 -1.14", "O -1.93 -1.46 -0.31", "O 0.37 -0.03 -1.21", "O 0.35 3.19 -1.18", "O -2.01 1.56 -0.33", "O -0.14 -3.02 1.46", "O 1.92 -1.46 0.74", "O 1.98 1.57 0.72", "O -0.14 0.04 1.49", "O -0.15 3.13 1.47"], "next_state_found": {"method": "HSE06", "higher_by_eV": {"HSE06": 0.25}, "net_spin_μB": 5, "structure": "One Fe lies on a 4-fold site of Ga, with 4 O at 1.84 to 1.92 Å. One Zr lies on a 6-fold site of Ga, with 6 O at 2.01 to 2.18 Å. Those two atoms are 3.54 Å apart. Its largest moments, in μB, are 4.21 on Fe, 0.20 on O, 0.19 on O, 0.18 on O and 0.13 on O."}}, {"method": "HSE06", "charge": 0, "stable_for_fermi_levels_eV": [3.21, 4.18], "net_spin_μB": 4, "structure": "One Zr lies on a 6-fold site of Ga, with 6 O at 1.96 to 2.23 Å. One Fe lies on a 6-fold site of Ga, with 6 O at 2.00 to 2.24 Å. Those two atoms are 3.00 Å apart. Its largest moments, in μB, are 3.69 on Fe.", "energy_eV": {"HSE06": -1101.347}, "of_which_Kumagai_Oba_correction_eV": 0, "nearest_atoms": ["Zr 0.00 1.50 -0.03", "Fe 0.00 -1.50 0.03", "O 0.46 0.09 -1.31", "O -1.97 -1.44 -0.34", "O -2.02 1.56 -0.35", "O 0.43 -3.10 -1.17", "O 0.34 3.18 -1.18", "O 1.95 -1.44 0.77", "O -0.13 0.14 1.56", "O 1.99 1.60 0.72", "O -0.13 -3.11 1.48", "O -0.14 3.16 1.46"], "next_state_found": {"method": "HSE06", "higher_by_eV": {"HSE06": 0.17}, "net_spin_μB": 4, "structure": "One Zr lies on a 6-fold site of Ga, with 6 O at 2.02 to 2.18 Å. One Fe lies on a 6-fold site of Ga, with 6 O at 1.99 to 2.27 Å. Those two atoms are 3.18 Å apart. Its largest moments, in μB, are 3.68 on Fe."}}], "search": {"charges_tried": [-1, 0, 1, 2, 3, 4], "r2SCAN_relaxations_in_the_small_cell": 426, "r2SCAN_relaxations_in_the_main_cell": 30, "HSE06_relaxations": 14}, "host_crystal": {"lattice": "relaxed in r²SCAN", "primitive_cell_Å": ["0.0000 3.0389 0.0000", "-1.3883 0.0000 5.6397", "6.1273 -1.5195 0.0024"], "atoms_Å": ["Ga 0.7000 0.0000 1.6630", "Ga 4.0390 1.5195 3.9792", "Ga 3.9246 0.0000 1.0480", "Ga 0.8144 1.5195 4.5941", "O 1.1667 0.0000 3.4363", "O 3.5723 1.5195 2.2059", "O 2.0360 0.0000 0.3591", "O 2.7030 1.5195 5.2830", "O 5.0319 0.0000 4.2674", "O -0.2929 1.5195 1.3748"], "static_permittivity_in_r2SCAN_xx_yy_zz": [10.2, 10.4, 12.2], "supercells": {"small": {"atoms": 80, "nearest_image_Å": 9.5}, "main": {"atoms": 170, "nearest_image_Å": 12.6, "matrix": [[-2, -2, -1], [-4, 1, 0], [1, -1, -2]], "k_point": [0.23, -0.188, -0.083]}, "large": {"atoms": 340, "nearest_image_Å": 16.3}}}, "notes_on_the_results": {"notes_with_values_in_HSE06_unless_they_name_another_method": ["Fe_Ga(+1) has another spin within 0.1 eV, so its spin is undecided.", "In HSE06 the host traps a hole by itself, 0.24 eV from the band's edge, so a further one that a defect holds no more than 0.05 eV deeper isn't counted."]}, "run_times": ["search of many r²SCAN relaxations, four at a time, in the small cell, 9 runs (80 atoms): 825 to 3,750 s each on 16 vCPUs (AMD EPYC).", "r²SCAN relaxation, in the main cell, 31 runs: 52 to 534 s each on 8 vCPUs (AMD EPYC, Intel Xeon).", "HSE06 band edges, in the primitive cell (10 atoms): 16 s on 32 vCPUs (AMD EPYC).", "r²SCAN band edges, in the primitive cell, 2 runs (10 atoms): 4 to 44 s each on 32 vCPUs (AMD EPYC).", "HSE06 relaxation, in the main cell, 15 runs: 7 to 20 s each on one H100.", "r²SCAN relaxation, in the large cell: 58 s on 32 vCPUs (AMD EPYC).", "r²SCAN relaxation, in the large cell, 4 runs: 9 to 12 s each on one H100.", "PBE0 relaxation, in the main cell, 5 runs: 7 to 13 s each on one H100.", "PBE0 band edges, in the primitive cell (10 atoms): 13 s on 32 vCPUs (AMD EPYC)."]}